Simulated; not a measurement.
{"formula": "Sr3PaO6", "space_group": "R-3", "property": "electric field gradients and quadrupole couplings", "method": {"name": "r²SCAN", "program": "dft", "known_error": "In our tests on 74 crystals, none a known magnet or with a U, 83 quadrupole couplings lay typically 10% from the measured ones, but small ones can be far off, and in four salts with nearly degenerate d orbitals Fe's Mössbauer splittings were mostly 1.6 to 3 times too large."}, "notes": ["The gradients are for atoms at rest. Vzz is the tensor's principal value of largest size. A coupling is the size of eQVzz/h, for the isotope's tabulated quadrupole moment Q (Stone, IAEA, INDC(NDS)-0833, 2021). A site's number counts its element's sites in the structure's order.", "Spin–orbit coupling is left out, which can move the gradients at and beside Pa. In our tests it moved some heavy elements' by next to nothing, and Bi's in Bi₂Se₃ by over half.", "The gradients are those of the magnetic state, whose order, uneven filling of the orbitals or slight distortion can give a site a gradient or an asymmetry that the structure's symmetry forbids. Where it makes a site's atoms differ, the largest is given. An NQR line leaves out the hyperfine field of that order, which would split it.", "The remaining notes are on the crystal's structure and ground state.", "Few compounds of Pa have been made, so a missing competing phase is likelier than usual.", "The ground state's two gaps alone don't show whether spin–orbit coupling has inverted the bands.", "Without a U, r²SCAN can turn an insulating oxide or halide with moments into a metal.", "r²SCAN can give a metal moments that are too large, or that the real one lacks, and can choose the wrong order."], "caution": "Some of these results are doubtful; see the notes after them.", "values": {"sites": {"Sr": {"Vzz_1e21_V_per_m2": -4.16, "asymmetry": 0.02, "isotope": "87Sr", "quadrupole_coupling_size_MHz": 30.7, "highest_NQR_line_MHz": 5.12}, "Pa1": {"Vzz_1e21_V_per_m2": null}, "Pa2": {"Vzz_1e21_V_per_m2": null}, "O1": {"Vzz_1e21_V_per_m2": 3.36, "asymmetry": 0.07, "Vzz_axis": "at 12° to its shortest bond (to Pa)", "isotope": "17O", "quadrupole_coupling_size_MHz": 2.08, "highest_NQR_line_MHz": 0.623}, "O2": {"Vzz_1e21_V_per_m2": 3.1, "asymmetry": 0.07, "Vzz_axis": "towards a neighbouring Pa", "isotope": "17O", "quadrupole_coupling_size_MHz": 1.92, "highest_NQR_line_MHz": 0.575}}}, "structure": {"cell": {"a": 10.138, "c": 12.085}, "sites": [["Sr", "18f", 0.036, 0.2669, 0.2131], ["Pa", "3a", 0, 0, 0], ["Pa", "3b", 0, 0, 0.5], ["O", "18f", 0.025, 0.1739, 0.8867], ["O", "18f", 0.0284, 0.1963, 0.4097]], "relaxed_in": "r²SCAN", "starting_structure": "a calculated one from the Alexandria database"}, "ground_state": {"method": "r²SCAN", "program": "dft", "energy_above_hull_meV_per_atom": 59, "magnetic_order": "ferromagnetic", "kind_of_order_is_decided_in_this_method": false}, "notes_on_the_results": {"notes": ["In 10²¹ V/m², Vzz comes out as +76.6 (asymmetry 0.00) at Pa1 and −4.04 (asymmetry 0.00) at Pa2. That isn't given as a value, since the f shell may be partly filled, and this calculation can't be relied on for which of its orbitals are filled.", "By Löwdin's projections, O1's p orbital along the axis of Vzz holds 1.52 electrons, and the two across it 1.66 each on average; O2's p orbital along the axis of Vzz holds 1.53 electrons, and the two across it 1.66 each on average. These counts move charge from anions to cations, so they compare only between sites with like neighbours, and to about 0.03 electron. In our tests an imbalance of under 0.2 electron followed the gradient poorly.", "At Sr, a coarser mesh of k-points may change the gradient by up to a quarter, or by 0.04 × 10²¹ V/m² where it is small."]}, "run_times": {"this_property": ["r²SCAN single point with electric field gradients, 2 runs (20 atoms, spin-polarised): 44 s (250 k-points) and 63 s (648 k-points) on 16 vCPUs (AMD EPYC).", "r²SCAN single point (20 atoms, 250 k-points, spin-polarised): 35 s on 16 vCPUs (AMD EPYC).", "Together these used 38 vCPU-minutes."]}}